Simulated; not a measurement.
{"property": "how strain changes a hop's barrier", "host": "rock-salt TiN", "formula": "TiN", "defect": "Re on a site of Ti paired with a vacancy of Ti", "symbol": "Re_Ti–v_Ti", "method": "Plane-wave PAW DFT, in a supercell of 128 sites with 4×4×4 k-points, Methfessel–Paxton smearing of 0.2 eV and the defect's own symmetry, at 0 K and without vibrations, dispersion or spin–orbit coupling. The starts are the lowest form and the highest saddle of the lowest path for long-range travel that a search with elastic bands had found in r²SCAN, without strain and with an older build. That path keeps the vacancy within 4.3 Å of the guest. PBEsol relaxed the atoms to 0.005 eV/Å without strain, and to 0.01 at each strain of the series. The saddle, to twice those forces, came from a minimum-mode search on 2×2×2 k-points that tested its curvature and order once but not its ends, and was mostly followed by relaxations across that mode and our own Newton steps along it. r²SCAN and RPBE each moved the atoms again, without strain. Each method has its own lattice and elastic constants, and its cutoff's middle is 510 eV in PBEsol, 570 eV in r²SCAN and 510 eV in RPBE. Each relaxed cell was searched for lower electronic states of that symmetry. A strained one starts from the unstrained structure and magnetic order, so another form may come lower under strain. Dipoles come from the stress less the perfect supercell's, averaged over the defect's own symmetry.", "known_error": "This kind missed its check against measurements. The main methods missed five measured migration volumes, all small and four of them in metals, by 93% of their mean size on average, and one in its sign. PBEsol came within 15% on average of ten activation volumes of diffusion in Cu, Ag, Au and Al, but those are mostly the vacancy's formation. Five interstitials' anisotropies at rest in bcc metals came within 4% on average, though four were measured only as one range. No compound or saddle's anisotropy was checked. The k-mesh suits the barrier and the migration volume, in which its error mostly cancels, but is coarse for each state's own relaxation volume and dipole. ", "definitions": "Strain and stress are positive in tension. The conventional cell's a lies along x and its b in the plane of x and y, and tensors are listed as xx, yy, zz, yz, xz and xy. The elastic dipole is minus the formation energy's slope in the strain, with the atoms' chemical potentials fixed. The relaxation volume is that energy's slope in the pressure, where 1 Å³ is 6.24 meV/GPa. It's the crystal's change of volume at a fixed number of sites. An atom's listed neighbours are only its nearest, and may leave out bonds that are over about a tenth longer. So these volumes and the series leave out the new site that a vacancy's atom may take elsewhere, which its formation volume and enthalpy would include. The barrier is the saddle's energy over the lowest form's, which needn't lie beside it, and leaves out the defect's formation. The migration dipole is the saddle's less the mean over the lowest form's orientations, and a positive migration volume means that pressure raises the barrier. Under biaxial strain the crystal is a film on the named plane with a free face, and under uniaxial stress a bar along the named direction with free sides, both by linear elasticity. Slopes are for the printed orientation under each equivalent plane or direction. The series takes at each sign the one that lowers the energy most, as if the defect could turn, and does so for the form and the saddle separately, so it gives the easiest copy of this hop, which needn't be enough for long-range travel. The barrier's slopes hold only while a strain splits the lowest form's orientations by less than kT.", "notes": ["Another form lay within 0.15 eV of the lowest, and could fall below it under strain.", "The series changes the barrier by more than the margin at which the search met another saddle on this path. No such rival was strained, so at the larger strains this needn't be the barrier to travel."], "host_crystal": {"space_group": "Fm-3m", "a_b_c_Å": {"PBEsol": [4.204, 4.204, 4.204], "r²SCAN": [4.232, 4.232, 4.232], "RPBE": [4.274, 4.274, 4.274]}, "volume_per_atom_Å3": {"PBEsol": 9.29, "r²SCAN": 9.47, "RPBE": 9.76}, "bulk_modulus_GPa": {"PBEsol": 301, "r²SCAN": 296, "RPBE": 262}, "elastic_constants_in_PBEsol_GPa": {"C11": 644, "C12": 129, "C44": 173}}, "lowest_form": {"structure_in_PBEsol": {"point_group_within_0.04_Å": "4mm", "in_words": "One Re has 6 N at 2.12 to 2.13 Å, and lies on a site of Ti, which in the perfect crystal has 6 neighbours at a mean 2.10 Å. A site of Ti, which in the perfect crystal has 6 neighbours at a mean 2.10 Å, is empty, with 6 N at 2.15 to 2.16 Å from its middle.", "nearest_atoms_Å": ["Re 0.00 0.00 -2.15", "N 0.00 0.00 -4.27", "N 2.13 0.00 -2.04", "N 0.00 -2.13 -2.04", "N 0.00 0.00 -0.01", "N 0.00 2.13 -2.04", "N -2.13 0.00 -2.04", "N -2.15 0.00 2.14", "N 0.00 2.15 2.14", "N 0.00 -2.15 2.14", "N 2.15 0.00 2.14", "N 0.00 0.00 4.30"]}, "Bader_charges_and_volumes_in_PBEsol": "Re +1.29 e and 12.2 Å³; the perfect host's N -1.73 e and 10.8 Å³; the perfect host's Ti +1.73 e and 7.8 Å³", "elastic_dipole_eV": {"PBEsol": [-5.0, -5.0, -3.6, 0.0, 0.0, 0.0], "r²SCAN": [-4.9, -4.9, -3.7, 0.0, 0.0, 0.0], "RPBE": [-4.6, -4.6, -3.1, 0.0, 0.0, 0.0]}, "relaxation_volume_Å3": {"PBEsol": -2.4, "r²SCAN": -2.4, "RPBE": -2.5}}, "saddle": {"structure_in_PBEsol": {"point_group_within_0.04_Å": "mm2", "in_words": "One Re lies between the sites, with 2 N at 1.87 Å and 2 N at 2.07 Å. A site of Ti, which in the perfect crystal has 6 neighbours at a mean 2.10 Å, is empty, with 4 N at 1.94 to 2.16 Å and 2 N at 2.35 Å from its middle. A second has the same distances. The host's other largest moves are N by 0.34 Å and N by 0.34 Å.", "nearest_atoms_Å": ["Re 0.00 0.00 0.27", "N 1.28 -1.28 -0.17", "N -1.28 1.28 -0.17", "N 0.98 0.98 1.80", "N -0.98 -0.98 1.80", "N 1.05 1.05 -2.21", "N -1.05 -1.05 -2.21", "N 3.21 1.03 -0.13", "N -1.03 -3.21 -0.13", "N 1.03 3.21 -0.13", "N -3.21 -1.03 -0.13"]}, "change_in_the_cell's_moment_μB": {"PBEsol": 0.0, "r²SCAN": 0.9, "RPBE": 0.0}, "guest's_moment_μB": {"PBEsol": 0.0, "r²SCAN": 0.6, "RPBE": 0.0}, "Bader_charges_and_volumes_in_PBEsol": "Re +1.42 e and 13.3 Å³", "elastic_dipole_eV": {"PBEsol": [14.6, 14.6, -3.6, 0.0, 0.0, -10.5], "r²SCAN": [15.1, 15.1, -2.4, 0.0, 0.0, -10.3], "RPBE": [13.6, 13.6, 0.6, 0.0, 0.0, -9.2]}, "relaxation_volume_Å3": {"PBEsol": 4.5, "r²SCAN": 5.0, "RPBE": 5.7}}, "hop": {"largest_moves_between_its_ends": "Re by (2.0, 2.0, 0.0) Å", "barrier_eV": {"PBEsol": 4.23, "r²SCAN": 4.08, "RPBE": 3.73}, "migration_dipole_eV": {"PBEsol": [19.1, 19.1, 0.9, 0.0, 0.0, -10.5], "r²SCAN": [19.6, 19.6, 2.1, 0.0, 0.0, -10.3], "RPBE": [17.7, 17.7, 4.7, 0.0, 0.0, -9.2]}, "migration_volume_Å3": {"PBEsol": 6.9, "r²SCAN": 7.4, "RPBE": 8.2}, "slopes_of_the_barrier": {"meV_per_%_of_biaxial_strain": {"(0 0 1)": {"PBEsol": -378, "r²SCAN": -383, "RPBE": -332}, "(0 1 0), (1 0 0)": {"PBEsol": -123, "r²SCAN": -131, "RPBE": -143}}, "meV_per_%_of_strain_under_uniaxial_stress": {"[1 0 0], [0 1 0]": {"PBEsol": -157, "r²SCAN": -157, "RPBE": -135}, "[0 0 1]": {"PBEsol": 55, "r²SCAN": 49, "RPBE": 19}}}, "classical_rates_with_an_assumed_prefactor_of_1e13_per_s": {"at_400_°C": {"log10_of_hops_per_s": {"PBEsol": -18.7, "r²SCAN": -17.5, "RPBE": -14.9}, "factor_at_1_GPa_of_pressure": {"PBEsol": 0.47, "r²SCAN": 0.45, "RPBE": 0.42}, "range_of_the_methods_in_decades": 3.8}}}, "agreement_of_the_methods": "Each of the defect's volumes and slopes has 3 methods. Of the 7 that aren't close to zero, they agree on every sign, and their range is a median 14% of the largest size.", "series_in_PBEsol": {"hydrostatic_pressure": {"volume_change_%": [-1.5, 0.0, 1.5], "pressure_GPa": [4.67, 0.0, -4.36], "lowest_form": {"mean_distance_from_Re_to_its_6_nearest_N_Å": [2.123, 2.13, 2.138], "mean_distance_from_an_empty_site_of_Ti_to_its_neighbours_Å": [2.134, 2.152, 2.169]}, "saddle": {"mean_distance_from_Re_to_its_4_nearest_N_Å": [1.971, 1.971, 1.972], "mean_distance_from_an_empty_site_of_Ti_to_its_neighbours_Å": [2.158, 2.174, 2.19]}, "barrier_eV": [4.422, 4.23, 4.033]}, "biaxial_strain_on_(0 0 1)_unless_another_is_named": {"strain_%": [-2.0, -1.0, 0.0, 1.0, 2.0], "stress_GPa": [-16.43, -7.69, 0.0, 6.76, 12.67], "volume_change_per_unit_strain": 1.6, "lowest_form": {"plane": ["(0 0 1)", "(0 0 1)", null, "(0 1 0)", "(0 1 0)"], "mean_distance_from_Re_to_its_6_nearest_N_Å": [2.105, 2.118, 2.13, 2.137, 2.143], "mean_distance_from_an_empty_site_of_Ti_to_its_neighbours_Å": [2.122, 2.137, 2.152, 2.172, 2.193]}, "saddle": {"plane": ["(0 1 0)", "(0 1 0)", null, "(0 0 1)", "(0 0 1)"], "mean_distance_from_Re_to_its_4_nearest_N_Å": [2.029, 1.979, 1.971, 1.981, 1.99], "mean_distance_from_an_empty_site_of_Ti_to_its_neighbours_Å": [2.133, 2.156, 2.174, 2.189, 2.205]}, "barrier_eV": [4.311, 4.324, 4.23, 3.864, 3.511]}, "uniaxial_stress_along_[1 0 0]_unless_another_is_named": {"strain_%": [-1.0, 0.0, 1.0], "stress_GPa": [-6.35, 0.0, 5.67], "volume_change_per_unit_strain": 0.67, "lowest_form": {"direction": ["[1 0 0]", null, "[0 0 1]"], "mean_distance_from_Re_to_its_6_nearest_N_Å": [2.125, 2.13, 2.131], "mean_distance_from_an_empty_site_of_Ti_to_its_neighbours_Å": [2.146, 2.152, 2.162]}, "saddle": {"direction": ["[0 0 1]", null, "[1 0 0]"], "mean_distance_from_Re_to_its_4_nearest_N_Å": [1.982, 1.971, 1.976], "mean_distance_from_an_empty_site_of_Ti_to_its_neighbours_Å": [2.165, 2.174, 2.181]}, "barrier_eV": [4.155, 4.23, 4.075]}}, "run_times": ["PBEsol relaxation and search for lower states of the perfect supercell, in the DFT code (128 atoms): 54 s on 32 vCPUs (AMD EPYC).", "PBEsol relaxation and search for lower states, in the DFT code (127 atoms): 839 s on 32 vCPUs (AMD EPYC 9755).", "PBEsol relaxations and searches for lower states under strain of the perfect supercell, in the DFT code, 5 runs (128 atoms): 111 to 701 s each on 32 vCPUs (AMD EPYC).", "PBEsol relaxations and searches for lower states under strain, in the DFT code, 3 runs (127 atoms): 898 to 2,213 s each on 32 vCPUs (AMD EPYC, Intel Xeon).", "PBEsol saddle search, in the DFT code (127 atoms): 638 s on 32 vCPUs (AMD EPYC 9755).", "PBEsol saddle search and search for lower states, in the DFT code (127 atoms): 816 s on 32 vCPUs (Intel Xeon).", "PBEsol saddle searches and searches for lower states under strain, in the DFT code, 3 runs (127 atoms): 947 to 4,643 s each on 32 vCPUs (AMD EPYC, Intel Xeon).", "r²SCAN relaxation and search for lower states of the perfect supercell, in the DFT code (128 atoms): 100 s on 32 vCPUs (AMD EPYC).", "r²SCAN relaxation and search for lower states, in the DFT code (127 atoms): 746 s on 32 vCPUs (Intel Xeon).", "r²SCAN saddle search and search for lower states, in the DFT code (127 atoms): 3,512 s on 32 vCPUs (Intel Xeon).", "RPBE relaxation and search for lower states of the perfect supercell, in the DFT code (128 atoms): 62 s on 32 vCPUs (AMD EPYC).", "RPBE relaxation and search for lower states, in the DFT code (127 atoms): 448 s on 32 vCPUs (AMD EPYC 9755).", "RPBE saddle search and search for lower states, in the DFT code (127 atoms): 1,256 s on 32 vCPUs (Intel Xeon)."]}